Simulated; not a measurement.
{"formula": "HfNiPb", "space_group": "F-43m", "property": "relaxed structure and formation energy", "method": {"name": "r²SCAN", "program": "dft", "known_error": "On alloys and other crystals with few anions or none in our tests, it missed measured formation enthalpies by 0.05 eV per atom and volumes by 1.5% on average. Its competing phases and elements may have used any of our builds. Put on one zero, their energies agreed within 0.13 meV per atom in nine of ten, but about one magnetic run in fifty ended in another state."}, "notes": ["A learned potential took the relaxation's first steps, and DFT finished it. No distortion of lower symmetry was looked for, except any that an order of spins or orbitals brings, so the crystal may be unstable against one.", "The values with spin–orbit coupling rest on a further run, with no atom moved. All the others leave it out.", "The hull is built from a list of measured and predicted phases of these elements, in the same method. Most of those were relaxed by a learned potential and then loosely by DFT, which in a few left the potential's cell as it was.", "In our tests the cohesive energies of 22 transition metals missed by 0.4 eV per atom on average, and a compound carries its elements' errors in proportion.", "Without spin–orbit coupling, which lowers free atoms of Tl, Pb, Bi and Po, the cohesive energy is too high.", "The formation energy is relative to hcp Hf, ferromagnetic fcc Ni and fcc Pb.", "Our list of phases has no other structure of this formula, so none was compared.", "Without spin–orbit coupling, the gap in r²SCAN of a compound of Pb, Bi or Po can be far wider than the real one, as it is in PbTe and Bi₂Te₃."], "caution": "Some of these results are doubtful; see the notes after them.", "structure": {"cell": {"a": 6.162}, "sites": [["Hf", "4a", 0, 0, 0], ["Ni", "4c", 0.25, 0.25, 0.25], ["Pb", "4b", 0.5, 0.5, 0.5]], "relaxed_in": "r²SCAN", "before_relaxation": {"source": "a calculated one from the Alexandria database", "space_group": "F-43m", "cell": {"a": 6.211}, "sites": [["Hf", "4a", 0, 0, 0], ["Ni", "4c", 0.25, 0.25, 0.25], ["Pb", "4b", 0.5, 0.5, 0.5]]}}, "values": {"formation_energy_eV_per_atom": -0.4, "energy_above_hull_meV_per_atom": 0, "cohesive_energy_eV_per_atom": 5.01, "band_gap_eV": 0.35, "gap_is_direct": false, "least_direct_gap_eV": 1.45, "density_g_per_cm3": 12.62, "volume_Å3_per_atom": 19.49, "magnetic_order": "none", "formation_energy_with_spin_orbit_eV_per_atom": -0.403, "band_gap_with_spin_orbit_eV": 0.35, "least_direct_gap_with_spin_orbit_eV": 1.01, "dimensions_of_bonding": 3, "is_polar": false, "nearest_neighbours_Å": {"Hf–Ni": 2.67, "Ni–Pb": 2.67}, "neighbours": {"Hf": "4 Ni at 2.67 Å and 6 Pb at 3.08 Å", "Ni": "4 Hf at 2.67 Å and 4 Pb at 2.67 Å", "Pb": "4 Ni at 2.67 Å and 6 Hf at 3.08 Å"}, "lowest_mixture_of_other_formulas": [{"formula": "Hf2Ni2Pb", "space_group": "P4_2/mnm", "share_of_atoms": 0.833, "formation_energy_eV_per_atom": -0.417, "structure_is_by_analogy": true}, {"formula": "Pb", "share_of_atoms": 0.167}], "energy_above_that_mixture_meV_per_atom": -52}, "notes_on_the_results": {"notes": ["With a gap as narrow as this crystal's, r²SCAN can put the wrong valley lowest, as it does in Ge.", "The relaxed crystal is itself among the listed phases, one built by analogy with a form of HfNiSn.", "No moments survive from a start with parallel spins.", "The band gap is indirect, from Γ to X. The least direct gap lies at X."]}, "run_times": {"relaxation_and_ground_state": ["The learned potential PET-OMat, first guess at the structure, which DFT may not use (3 atoms): 7 s on 4 vCPUs (AMD EPYC).", "r²SCAN single point, 6 runs (3 atoms): from 4 s (6×6×6 k-mesh, light settings) to 7 s (9×9×9 k-mesh) on 4 vCPUs (Intel Xeon), summing to 34 s.", "r²SCAN relaxation (3 atoms, 7×7×7 k-mesh, 4 steps): 6 s on 4 vCPUs (Intel Xeon).", "r²SCAN single point with band energies, 2 runs (3 atoms, 7×7×7 k-mesh): 5 s (bands at 11 k-points) and 9 s (bands at 73 k-points) on 4 vCPUs (Intel Xeon).", "r²SCAN+SOC single point with band energies (3 atoms, 6×6×6 k-mesh, bands at 9 k-points): 8 s on 4 vCPUs (Intel Xeon).", "Together these used 4.6 vCPU-minutes."]}}